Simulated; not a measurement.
{"formula": "Ti2Ta8Ru", "space_group": "C2/m", "property": "plasma frequency and Fermi velocity", "method": {"name": "r²SCAN", "program": "The DFT code and BoltzTraP2 26.3.1", "known_error": "In our tests on 28 metals, its plasma frequencies missed the measured ones by 13% in the median and were mostly too high, most of all in the magnets Fe and FeSn, at 1.7 and 2.6 times the measured."}, "notes": ["BoltzTraP2 interpolated the bands from 6463 irreducible k-points. The sums over the Fermi surface are at 300 K, without spin–orbit coupling. The plasma frequency is Drude's, unscreened. All electrons are taken to have one mean free path λ, which isn't calculated. Correlations that make electrons heavier are left out.", "These are the figures of the magnetic order that is given, and can change much with that order."], "caution": "The crystal's structure or ground state is in some doubt; see the notes after the results.", "values": {"plasma_frequency_eV": 3.98, "rms_fermi_velocity_1e5_m_per_s": 2.98, "resistivity_times_mean_free_path_1e-16_ohm_m2": 10.2, "lowest_plasma_frequency_eV": 3.64, "highest_plasma_frequency_eV": 4.52, "resistivity_times_mean_free_path_along_best_axis_1e-16_ohm_m2": 8.37, "resistivity_times_mean_free_path_along_worst_axis_1e-16_ohm_m2": 11.7}, "structure": {"cell": {"a": 15.359, "b": 4.588, "c": 5.407, "beta": 90.01}, "sites": [["Ti", "4i", 0.36, 0, 0.8137], ["Ta", "4i", 0.089, 0, 0.442], ["Ta", "4i", 0.1766, 0, 0.9076], ["Ta", "4i", 0.2719, 0, 0.3574], ["Ta", "4i", 0.4558, 0, 0.2675], ["Ru", "2a", 0, 0, 0]], "relaxed_in": "r²SCAN", "starting_structure": "a calculated one from the Alexandria database"}, "ground_state": {"method": "r²SCAN", "program": "dft", "energy_above_hull_meV_per_atom": 84, "magnetic_order": "antiferromagnetic", "kind_of_order_is_decided_in_this_method": false}, "notes_on_the_results": {"notes": ["The plasma frequency is 4.52 eV at 6° from a, 3.71 at 6° from the normal to the ab plane and 3.64 along b, with a root mean square of 3.98. On their own k-mesh, these sums have 1.18 states per eV and atom at the Fermi level.", "The resistivity times λ is 8.37 × 10⁻¹⁶ Ω m² at 14° from a, 11.4 at 14° from the normal to the ab plane and 11.7 along b, with a harmonic mean of 10.2.", "The remaining notes are on the crystal's structure and ground state.", "The magnetic order is undecided, since the lowest states are too close to rank with confidence. DFT often gives a metal weak moments that the real one lacks, so this one's may not be real."]}, "run_times": {"this_property": ["r²SCAN single point with band energies, 23 runs (11 atoms, 480 k-points, spin-polarised): from 65 s (bands at 113 k-points) to 1.8 min (bands at 588 k-points) on 16 vCPUs, summing to 32 min.", "BoltzTraP2, band interpolation and Boltzmann transport, 4 runs (11 atoms, 22 bands): from 4 s (113 irreducible k-points) to 32 s (2,261 irreducible k-points) on 4 vCPUs (AMD EPYC), summing to 52 s.", "BoltzTraP2, band interpolation and Boltzmann transport (11 atoms, 22 bands, 6,463 irreducible k-points): 1.8 min on 32 vCPUs (AMD EPYC).", "Together these used 9.6 vCPU-hours."]}}